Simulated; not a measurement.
{"formula": "LuPtBi", "space_group": "F-43m", "property": "sound speeds, the Debye temperature, and rough estimates of the thermal conductivity", "method": {"name": "Christoffel's equation for sound, starting from the crystal as relaxed in vdW-DF-cx", "program": "VASP 6.6.1", "run_in": "vdW-DF-cx", "by_quantity": ["Debye temperature, longitudinal speed of sound, transverse speed of sound: vdW-DF-cx, from the elastic constants"], "in_general": "The elastic constants, from strained cells in the ground state's own method, give the speeds and the Debye temperature. Cahill's model gives the conductivity of a glass, and Slack's formula a rough one for the crystal, with no scattering calculated and the anharmonicity guessed from Poisson's ratio. In our test on 51 measured crystals, with r²SCAN's elastic constants, Slack's was typically off by a factor of 2.6, either way. The ground state's own program gives the stresses. Our own scripts fit the elastic constants to them, and apply the published formulas."}, "values": {"longitudinal_sound_speed_of_a_polycrystal_in_km/s": 3.47, "shear_sound_speed_of_a_polycrystal_in_km/s": 1.81, "Debye_mean_of_the_sound_speeds_in_km/s": 2.02, "highest_sound_speed_in_any_direction_in_km/s": 3.49, "lowest_sound_speed_in_any_direction_in_km/s": 1.77, "acoustic_impedance_of_a_polycrystal_in_MRayl": 46.6, "Debye_temperature_from_the_elastic_constants_in_K": 209, "least_lattice_thermal_conductivity_at_300_K_by_Cahill's_model_in_W/(m_K)": 0.46, "lattice_thermal_conductivity_at_300_K_by_Slack's_formula_in_W/(m_K)": null}, "structure": {"cell": {"a": 6.592}, "sites": [["Lu", "4a", 0, 0, 0], ["Pt", "4c", 0.25, 0.25, 0.25], ["Bi", "4b", 0.5, 0.5, 0.5]], "relaxed_in": "vdW-DF-cx", "starting_structure": "a calculated one from the Materials Project"}, "notes_on_the_results": {"notes": ["Sound, from the elastic constants by VASP's vdW-DF-cx: in a polycrystal 3.47 km/s lengthwise and 1.81 in shear, from a bulk modulus of 103 GPa, a shear modulus of 43.8 GPa and a density of 13.42 g/cm³. Its acoustic impedance is 46.6 MRayl.", "The three waves' speeds in km/s are 3.44, 1.83 and 1.83 along a. Over all directions they range from 1.77 to 3.49.", "Debye temperature: 209 K, from a mean speed of 2.02 km/s, which is over the single crystal's directions and weights the slowest waves most.", "Cahill's model gives 0.46 W/(m K) at 300 K for the conductivity that its lattice would have as a glass, which is roughly the least that it could have.", "In vdW-DF-cx it is a metal, whose electrons carry and scatter heat, so Slack's estimate is left out."]}, "run_times": {"this_calculation": ["The learned potential PET-OMat, finite-difference Hessian to precondition DFT's relaxation, 2 runs (3 atoms): 7 s each on 4 vCPUs (AMD EPYC).", "VASP, vdW-DF-cx relaxation in a fixed cell for the elastic constants, 2 runs (3 atoms, 16×16×16 k-mesh, 3 steps): 6.1 min each on 16 vCPUs (Intel Xeon).", "Together these used 3.3 vCPU-hours."]}}